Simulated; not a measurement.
{"material": "amorphous Sn₅₆In₃₉Si₅ oxide", "nominal_atomic_percent": {"In": 13.9, "O": 64.35, "Si": 1.78, "Sn": 19.96}, "how_its_cells_were_made": "The learned potential PET-MAD-S 1.6 cooled 6 melts of about 100 atoms (starting temperature 3300 to 3900 K) at 73 to 86 K/ps, with its pressure corrected to DFT's, to 45% of their starting temperature, and then to 300 K in a few ps. VASP, in r²SCAN+rVV10 without spin, then relaxed each glass's atoms and volume at 0 K. Springs kept the hot anions from pairing. So fast a quench leaves more disorder than a real glass has, and the composition may really crystallise or unmix.", "cell": "Number 2 of 6. One cell's values scatter about the glass's.", "atoms_in_the_cell": {"In": 14, "O": 65, "Si": 2, "Sn": 20}, "structure": {"method": "A learned potential's quench, last relaxed in r²SCAN+rVV10 by our DFT code.", "cubic_cell_side_angstrom": 10.901, "positions_angstrom": {"In": [[8.57, 1.82, 1.5], [3.24, 8.71, 0.79], [9.88, 10.55, 4.48], [9.99, 6.25, 8.37], [5.2, 0.47, 1.58], [5.25, 6.32, 5.68], [1.59, 0.62, 6.79], [10.37, 6.95, 4.09], [6.67, 4.68, 8.26], [2.89, 8.7, 5.92], [8.65, 4.79, 0.12], [10.82, 9.72, 1.3], [5.92, 8.16, 9.02], [8.76, 9.62, 9.15]], "O": [[7.36, 0.91, 6.17], [6.06, 8.06, 2.02], [4.13, 0.88, 7.3], [3.32, 3.93, 8.42], [0.85, 5.84, 2.47], [1.45, 9.33, 7.36], [7.76, 3.69, 4.7], [7.0, 5.77, 1.17], [2.88, 4.44, 4.1], [10.15, 0.78, 0.61], [6.52, 6.77, 7.45], [2.36, 2.59, 6.22], [4.54, 7.36, 10.34], [8.57, 6.45, 3.14], [8.93, 3.85, 2.0], [9.63, 6.76, 0.47], [9.21, 6.13, 6.28], [5.31, 4.54, 6.59], [4.61, 10.07, 0.1], [10.49, 2.62, 5.91], [3.74, 1.64, 2.58], [4.85, 9.7, 5.43], [7.27, 9.34, 7.45], [8.48, 0.74, 8.92], [2.53, 9.2, 9.72], [3.5, 6.84, 1.82], [7.55, 8.45, 10.39], [4.11, 4.21, 1.39], [5.34, 4.78, 10.06], [1.71, 2.92, 10.41], [8.53, 3.5, 7.45], [7.94, 2.94, 10.54], [0.55, 10.06, 3.25], [5.54, 5.16, 3.6], [0.94, 7.25, 9.01], [5.07, 2.35, 4.98], [6.67, 7.69, 4.89], [4.46, 9.24, 7.93], [10.71, 4.62, 10.45], [5.98, 2.69, 8.24], [1.84, 0.03, 0.99], [8.25, 5.62, 9.19], [4.55, 1.74, 10.45], [7.04, 0.67, 0.65], [1.39, 7.47, 4.68], [6.41, 2.74, 2.64], [5.97, 10.88, 8.95], [2.34, 10.62, 5.11], [10.35, 0.16, 6.55], [0.01, 9.83, 9.66], [9.04, 9.2, 2.12], [10.76, 2.27, 8.9], [9.46, 8.15, 7.88], [8.76, 1.17, 3.58], [0.02, 4.89, 4.74], [0.77, 4.73, 8.13], [9.38, 8.61, 5.01], [1.21, 8.14, 0.93], [2.41, 5.49, 10.44], [1.08, 1.91, 3.43], [4.01, 7.45, 4.43], [2.13, 0.77, 8.87], [3.3, 6.74, 6.94], [3.72, 9.74, 2.69], [6.25, 10.82, 3.38]], "Si": [[1.18, 8.92, 8.89], [0.59, 3.65, 9.39]], "Sn": [[5.79, 10.6, 6.92], [4.34, 2.84, 6.89], [6.93, 1.63, 4.32], [9.32, 4.22, 5.76], [5.44, 8.94, 3.7], [2.53, 6.37, 3.48], [3.91, 10.76, 9.27], [0.85, 0.97, 10.38], [5.03, 6.01, 0.8], [7.44, 4.75, 3.0], [2.25, 0.28, 3.14], [3.73, 3.55, 10.39], [1.23, 3.3, 4.74], [7.98, 7.73, 1.42], [4.5, 3.39, 3.26], [2.54, 5.86, 8.47], [8.07, 7.87, 6.35], [6.71, 1.61, 9.79], [0.71, 6.27, 0.55], [9.25, 1.63, 7.34]]}}, "density": {"method": "The volume that VASP's r²SCAN+rVV10 gave after the learned potential's quench.", "known_error": "It was 4% from the measured density (root mean square) in 45 oxide glasses and dense films.", "g_per_cm3": 6.51}, "thermal_conductivity": {"method": "Calculated by the harmonic theory of Allen and Feldman, in r²SCAN+rVV10 without spin, by our plane-wave PAW DFT code. That relaxed the cell's atoms again at its volume, to 0.003 eV/Å, and found its force constants by perturbation theory, at 500 eV and Γ. They were interpolated to 4×4×4 wavevectors, with the long-ranged forces of the Born charges. A mode's diffusivity sums its couplings to the others by the heat flux, and we gave that sum's delta function a Gaussian's standard deviation of 1.1 meV, which is four spacings of the lower half of the modes. The modes have Bose–Einstein statistics, and the structure is frozen at every temperature. Anharmonicity, the long free paths of sound waves, any electrons' heat and a film's interfaces are left out.", "known_error": "It usually reads low, and it failed its check on films. For about 55 bulk oxide glasses at room temperature, it gave a median 0.8 of the measured value, and 0.65 to 1.1 for eight in ten. About a quarter of those were measured as diffusivities, which we multiplied by our own heat capacities. For 19 oxide and nitride films the median was 0.8 too, but that range was 0.5 to 1.6, and it predicted the changes between one laboratory's films no better than assuming none. In–Zn and In–Ga–Zn oxides read 0.45 to 0.75, and no oxide of Hf or Zr could be checked. Other temperatures are nearly unchecked, and the cold values can be much lower still, as Si₃N₄'s was at 100 K.", "cautions": ["Some of these results are doubtful; see the notes after them."], "at_300_k_w_per_m_k": 0.738, "along_x_y_and_z_at_300_k_w_per_m_k": [0.735, 0.777, 0.702], "by_temperature_w_per_m_k": {"100 K": 0.411, "150 K": 0.542, "200 K": 0.632, "250 K": 0.694, "300 K": 0.738, "400 K": 0.792, "500 K": 0.821, "600 K": 0.838}, "notes_on_the_results": {"cautions": ["In this cell, the Bragg reflections are near or over our limit for a glass, so there may be some crystalline order."]}}, "dielectric_response": {"method": "Perturbation theory in r²SCAN+rVV10 by our DFT code, on a shifted 2×2×2 mesh, with the ions' part from the harmonic modes at Γ. One soft mode can dominate that part in a cell.", "known_error": "These weren't themselves checked against measurements. In 356 oxide cells both constants were a median 2% above those of a method in VASP, whose static constant erred by about 25% against measured oxides. That one was 1.6 to 1.8 times too high for five of nine films with much La or Zr, and only 0.4 to 0.6 of the four highest measured constants, those of Nb₂O₅, SrTa₂O₆, LaLuO₃ and a bismuth borate.", "electronic_dielectric_constant": 4.27, "static_dielectric_constant": 15.7, "mean_born_charges_e": {"In": 3.37, "O": -2.08, "Si": 3.39, "Sn": 4.07}}, "run_times": ["r²SCAN+rVV10 relaxation, perturbation theory with a field and Allen–Feldman sums in our DFT code (101 atoms): 687 s on 16 vCPUs (AMD EPYC)."]}